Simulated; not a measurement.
{"subject": "Segregation of Cl in place of Cu to the Σ5 (310)[001] symmetric tilt boundary of CuAl2 (θ phase)", "series": ["Guests in place of Cu at the Σ5 (310)[001] symmetric tilt boundary of CuAl2 (θ phase), in which the guest changes", "Cl in place of Cu at the grain boundaries of CuAl2 (θ phase), in which the boundary changes"], "method": "Plane-wave PAW r²SCAN, at a cutoff of 450 eV, with no spin–orbit coupling, zero-point energy or entropy. The periodic cell has 168 sites and one guest for every 0.91 nm² of the boundary, 9.6 Å from its images. Its size is fixed, and its second boundary, whose atoms are held, is 13.4 Å away. The learned potential PET-MAD proposed forms at the boundary from 24 starts. r²SCAN relaxed 3 of those forms, mostly the likeliest to be lowest. The perfect crystal, in a cell of 96 sites, was searched likewise. Throughout, the perfect crystal included, the guest replaces one Cu atom. It may prefer another sort of site, which isn't compared here. A guest beside a vacancy wasn't tried, and a large one may lie lower there. Relaxations ran to 0.015 eV/Å, looser than the program's default, on 4 k-points with a Gaussian smearing of 0.25 eV. Each energy is a single point on 23 k-points, at a smearing of 0.15 eV, with a search for lower electronic states, extrapolated to no smearing. In those the program solves a few k-points and interpolates to the rest, which isn't its default, and the search's trials take a coarser mesh. The other cells' meshes are about as dense. The other methods are such single points on r²SCAN's lowest structures, scaled to their own volume of CuAl2: PBEsol (390 eV, lengths × 1.0011) and RPBE (390 eV, lengths × 1.0199). Neighbours are an element's atoms up to 1.25 times as far as its nearest. A Bader charge is left out where the program warned that the basins are ill-defined. A segregation energy is a form's energy less that of the guest's lowest form in the perfect crystal, so a negative one means that the boundary binds it. Whether the guest would dissolve or precipitate isn't tested.", "known_errors": "In our tests on 6 cases in conducting compounds, twice the area moved the lowest segregation energy by 0.03 eV on average (3% of the mean size, and at most 0.05 eV), and the change in the work of separation by 0.02 eV on average (2% of the mean size, and at most 0.03 eV). Harder searches on other potentials found a form over 0.05 eV lower, in the bulk or at the boundary, in 1 of 20 random cases, and on the faces in 1 of 20. The wider cells were of NiAl, RuAl and TiN, the searches were in those, ZrN and TaN, and neither had a silicide or an antisite.", "lab_check": "Too few measurements could be compared to pass or fail our segregation energies in conducting compounds. Against the only one, a loosely measured free energy in NiAl, r²SCAN bound the guest too strongly, by 438% of the measured size.", "clean_boundary": {"method": "r²SCAN", "crystal": "θ phase", "sigma": 5, "disorientation_deg": 36.87, "energy_J_m2": 0.273, "excess_volume_A": 0.07, "work_of_separation_J_m2": 2.49, "roomiest_hole_radius_A": 1.96, "roomiest_hole_radius_in_the_bulk_A": 1.85, "repeat_in_coincidence_cells": 1, "found_by": "A search of 829 trials on interatomic potentials, ranked by the learned PET-MAD, varied the grains' slide, the boundary's number of atoms and its repeat, at the crystal's composition. r²SCAN relaxed the lowest candidates, and this is the lowest of those that ended soundly, or the simplest that ties with it."}, "in_the_perfect_crystal": [{"form": "off its site, with one Cu site left empty 2.8 Å away", "r²SCAN": {"site_without_the_guest": {"neighbours": "2 Cu at a mean 2.40 Å and 8 Al at a mean 2.56 Å", "Voronoi_volume_A3": 12.1}, "guest_off_that_site_A": 2.82, "guest_to_neighbours_A": {"Al": [2.3, 2.3, 2.41, 2.42], "Cu": [3.12, 3.12, 3.26, 3.68, 3.69, 3.85, 3.86, 3.86, 3.86]}, "guest_Voronoi_volume_A3": 16.5, "largest_move_of_the_host_A": 0.69}}], "at_the_boundary": [{"form": "off its site, 1.1 Å from the plane, with one Cu site left empty 1.9 Å away", "such_places_per_nm2": 8.78, "r²SCAN": {"site_without_the_guest": {"neighbours": "2 Cu at a mean 2.40 Å and 8 Al at a mean 2.57 Å", "Voronoi_volume_A3": 12.3}, "guest_off_that_site_A": 1.85, "guest_to_neighbours_A": {"Al": [2.33, 2.51, 2.54, 2.78], "Cu": [2.42]}, "guest_Voronoi_volume_A3": 16.6, "largest_move_of_the_host_A": 1.11, "segregation_energy_eV": -0.62}}, {"form": "in place of Cu, on the plane", "such_places_per_nm2": 4.39, "r²SCAN": {"site_without_the_guest": {"neighbours": "2 Cu at a mean 2.40 Å and 8 Al at a mean 2.57 Å", "Voronoi_volume_A3": 12.3}, "guest_off_that_site_A": 1.25, "guest_to_neighbours_A": {"Al": [2.21, 2.57, 2.58], "Cu": [2.41]}, "guest_Voronoi_volume_A3": 17.0, "largest_move_of_the_host_A": 0.97, "segregation_energy_eV": -0.33}}], "lowest_form": {"segregation_energy_eV": {"r²SCAN": -0.62, "PBEsol": -0.82, "RPBE": -0.65}, "agreement": "The methods agree on the sign. In r²SCAN, PBEsol and RPBE the boundary binds the guest. They span 0.20 eV, or 24% of the largest."}, "cohesion": {"method": "The cell is parted at a cut whose work is within 3% of the least that was found for the clean boundary, by 13 Å of vacuum, with a dipole correction, and relaxed. The change in the work of separation is the guest's energy on the faces less that in its lowest form at the boundary (Rice and Wang's measure), so a positive one strengthens it and a negative one embrittles it. This is ideal brittle parting, with no plasticity, and it matters only as far as the guest gathers there. r²SCAN relaxed 4 of the potential's forms on the faces.", "lab_check": "Too few measurements could be compared to pass or fail our changes to cohesion in conducting compounds. r²SCAN had the right sign for 0 of 2 guests that mechanical tests find to strengthen NiAl's boundaries, or for 2 of 2 with the guest left where the cut finds it. No other compound was checked.", "with_the_guest_in_its_lowest_form_on_or_just_under_either_face": {"form": "1.5 Å beyond the outermost plane of a face that ends in Al and Cu, with one Cu site left empty 3.4 Å away", "r²SCAN": {"site_without_the_guest": {"neighbours": "2 Cu at a mean 2.40 Å and 5 Al at a mean 2.50 Å"}, "guest_off_that_site_A": 3.36, "guest_to_neighbours_A": {"Al": [2.33, 2.45]}, "largest_move_of_the_host_A": 0.34, "guest_Bader_charge_e": -0.91, "change_in_work_function_eV": 0.03, "segregation_energy_eV": -4.02}, "change_in_work_of_separation_eV_per_guest": {"r²SCAN": -3.4, "PBEsol": -3.04, "RPBE": -3.12}, "at_this_coverage": {"r²SCAN": {"J_m2": -0.6, "percent_of_the_clean_work": -24.0}}, "agreement": "The methods agree on the sign. In r²SCAN, PBEsol and RPBE it lowers the work of separation of the boundary. They span 0.36 eV, or 11% of the largest."}, "with_the_guest_left_where_that_cut_finds_it": "the same form"}, "structure": {"about": "The lowest form at the boundary, relaxed in r²SCAN, in Å, from the guest outwards. The boundary is normal to z.", "cell": [[9.599, 0.0, 0.0], [-2.4, 9.489, 0.0], [0.0, 0.0, 26.702]], "atoms": "Cl 0.00 0.00 0.00; Al -0.60 -0.39 2.22; Cu -1.64 1.55 -0.88; Al 1.71 1.51 1.04; Al 2.12 -0.78 -1.17; Al -0.56 -0.05 -2.72; Al -0.51 -2.94 -0.55; Al 1.96 -2.13 1.16; Al -2.93 0.81 1.15; Al -2.93 -0.73 -1.20; Al -0.61 2.96 1.28; Cu 3.10 1.47 -0.86; Cu 0.73 -2.30 -2.66; Cu 0.63 1.55 3.20; Al -2.83 -2.06 1.15; Al -0.47 3.06 -2.42; Cu -1.68 -2.34 -2.68; Al 1.88 -0.67 3.39; Cu -1.76 1.54 3.16; Al 1.88 1.73 -3.03; Al -0.50 -2.88 2.78; Al 1.87 3.67 -0.57; Al 4.03 -0.06 1.11; Cu -4.12 1.48 -0.83; Cu 0.71 -4.31 1.15; Al -2.89 1.72 -3.10; Cu 3.06 1.53 3.08; Al 1.98 -4.01 -1.13; Al -2.87 3.65 -0.52; Al -3.02 -0.67 3.51; Al 1.93 -0.70 -4.24; Cu 3.14 -2.38 -2.72; Cu -1.73 -4.36 1.12; Al -0.56 -0.01 4.92; Al 4.35 -0.06 -2.53; Al 4.33 -2.54 -0.38; Al 1.93 3.78 2.86; Al -2.97 -4.05 -1.15; Al -0.51 1.22 -5.01; Al -2.90 -0.71 -4.28; Al -0.48 -2.07 -4.94; Cu -4.09 -2.36 -2.69; Cu -4.20 1.50 3.10; Cu 3.12 -4.31 1.14; Al -0.48 -4.59 -2.96; Cu 0.66 -2.30 4.97; Al -2.97 3.70 2.83; Al 1.93 -3.99 3.41; Al 4.31 -2.51 2.64; Al -0.56 3.16 4.70; Cu -1.74 -2.31 4.95; Cu 0.71 3.39 -4.62; Al 1.86 1.78 5.38; Cu -1.71 3.40 -4.62; Al -2.97 -3.97 3.41; Al -5.30 2.85 1.11; Al 1.90 -3.87 -4.34; Cu 3.05 -2.28 4.93; Al 4.21 -0.01 4.77; Al -2.97 1.77 5.38; Al -2.88 -3.87 -4.35; Cu 3.10 3.39 -4.63; Cu 0.71 -0.43 -6.48; Al -5.31 3.07 -2.39; Al 4.29 1.15 -4.88; Cu -1.70 -0.43 -6.52; Al 1.92 1.82 -6.23; Al 1.87 -0.67 6.54; Cu -4.17 -2.30 4.95; Al 4.32 -2.08 -4.96; Al -0.53 -4.54 5.25; Al 4.31 -4.60 -2.99; Cu -4.10 3.39 -4.61; Cu 5.50 -4.28 1.13; Al -2.92 1.83 -6.25; Al -2.95 -0.68 6.54; Cu 3.11 -0.44 -6.50; Al -0.53 1.22 7.24; Al 1.91 -2.67 -6.76; Al -0.54 -2.04 7.22; Al -0.50 -4.46 -6.18; Cu -4.10 -0.42 -6.49; Cu 0.66 3.44 6.90; Al -5.35 3.13 4.67; Al -0.50 3.68 -6.85; Al -2.89 -2.66 -6.77; Al 1.85 -3.82 6.62; Cu -1.75 3.43 6.90; Al -0.50 1.24 -8.01; Al 4.25 -4.51 5.28; Al -2.95 -3.83 6.62; Cu 3.06 3.42 6.89; Al -0.49 -1.95 -8.15; Al 4.26 1.18 7.15; Al 4.25 -2.03 7.21; Cu -4.14 3.43 6.89; Al 4.31 -4.48 -6.19; Cu 0.67 -0.40 8.77; Al 1.88 1.85 8.50; Al 1.91 -0.13 -8.70; Cu -1.73 -0.40 8.77; Al 4.31 1.24 -8.01; Al -2.90 -0.14 -8.72; Al -2.95 1.85 8.51; Cu 3.08 -0.40 8.77; Al 1.91 3.05 -8.60; Al -5.30 3.68 -6.85; Al 4.31 -1.95 -8.15; Cu 0.70 -4.17 -8.43; Al -0.53 -4.43 8.45; Cu -1.69 -4.17 -8.43; Al -2.89 3.06 -8.61; Al 1.88 -2.63 9.04; Cu -4.13 -0.40 8.76; Al -2.92 -2.64 9.03; Al -0.53 3.70 9.13; Cu 3.11 -4.18 -8.43; Cu 0.73 1.50 -10.23; Al -0.51 1.26 10.28; Al 4.28 -4.42 8.45; Al 1.91 -2.52 -9.97; Cu -1.72 1.50 -10.23; Al -0.52 -1.93 10.42; Al -0.50 -0.69 -10.57; Al -0.49 3.70 -9.95; Al -2.89 -2.52 -9.98; Cu 3.08 1.50 -10.23; Cu 5.50 -4.18 -8.44; Cu -4.07 1.50 -10.23; Al 1.89 -0.12 10.98; Al -5.33 3.70 9.12; Al 4.29 1.26 10.28; Al -2.91 -0.12 10.98; Al -0.50 -3.93 -10.70; Al 4.28 -1.93 10.41; Al 4.30 -0.69 -10.57; Al 1.90 3.07 10.88; Cu 0.69 -4.16 10.71; Cu -1.70 -4.17 10.70; Al -2.90 3.07 10.88; Al -5.29 3.70 -9.94; Cu 3.10 -4.16 10.70; Al 4.30 -3.93 -10.70; Al 1.90 0.15 -12.22; Al -0.50 1.99 -12.22; Cu 0.71 -2.19 -12.22; Cu -1.70 -2.19 -12.22; Al -2.90 0.15 -12.22; Cu 0.73 1.50 12.50; Al 1.90 -2.51 12.25; Cu -1.72 1.50 12.50; Cu 5.49 -4.16 10.71; Al 1.90 3.14 -12.22; Al -0.50 3.71 12.22; Cu 3.10 -2.19 -12.22; Al -2.90 -2.51 12.25; Al -0.50 -0.69 12.85; Al -2.90 3.14 -12.22; Cu 3.08 1.50 12.50; Cu -4.09 -2.19 -12.22; Al 1.90 -4.43 -12.22; Cu -4.07 1.50 12.50; Al -2.90 -4.43 -12.22; Al -5.30 1.99 -12.22; Al -0.50 -3.93 12.97; Al 4.30 -0.69 12.85; Al -5.30 3.70 12.22; Al 4.30 -3.93 12.97"}, "run_times": ["relaxations with the learned potential PET-MAD, which propose the guest's sites, 3 runs (96 to 168 atoms): 146 to 192 s each on 16 vCPUs (AMD EPYC, Intel Xeon).", "r²SCAN relaxation, 21 runs (96 to 168 atoms): 61 to 2,209 s each on 8 vCPUs (AMD EPYC, AMD EPYC 9755, Intel Xeon).", "r²SCAN single point, with a search for lower electronic states, in the DFT code, 2 runs (96 atoms): 344 to 375 s each on 8 vCPUs (AMD EPYC).", "PBEsol stresses of the perfect crystal, for its lattice, in the DFT code (6 atoms): 51 s on 16 vCPUs (AMD EPYC).", "PBEsol single point, with a search for lower electronic states, in the DFT code, 2 runs (96 atoms): 145 to 161 s each on 8 vCPUs (AMD EPYC).", "RPBE stresses of the perfect crystal, for its lattice, in the DFT code (6 atoms): 49 s on 16 vCPUs (AMD EPYC).", "RPBE single point, with a search for lower electronic states, in the DFT code, 2 runs (96 atoms): 150 to 208 s each on 8 vCPUs (AMD EPYC).", "r²SCAN single point, with a search for lower electronic states, in the DFT code, 6 runs (168 atoms): 451 to 1,307 s each on 16 vCPUs (AMD EPYC, Intel Xeon).", "PBEsol single point, with a search for lower electronic states, in the DFT code, 4 runs (168 atoms): 209 to 591 s each on 16 vCPUs (AMD EPYC, Intel Xeon).", "RPBE single point, with a search for lower electronic states, in the DFT code, 4 runs (168 atoms): 294 to 660 s each on 16 vCPUs (AMD EPYC, Intel Xeon)."]}